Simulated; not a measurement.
{"formula": "La3ZnAlS7", "space_group": "P6_3", "property": "self-trapping of a carrier as a small polaron", "of": {"carrier": "hole"}, "method": {"name": "r²SCAN supercell at one k-point, searched from several distortions in PBEsol, with the carrier's self-interaction avoided by taking its energy from an orbital of the distorted, neutral cell and its forces from a run with a twentieth of it, and corrected for the cell's size", "program": "VASP 6.6.1, with our DFT code for the permittivities, and pydefect 0.10.1 for the correction", "known_error": "In 34 cases in oxides and halides, of which only three were free holes, it agreed with measurement on whether a carrier traps itself."}, "notes": ["A starting distortion around a single atom was calculated for S, and for no other element.", "Only a few of the crystal's bonds and sites were distorted, so a trap elsewhere isn't ruled out.", "The remaining notes are on the crystal's structure and ground state.", "The gap in r²SCAN is typically 20 to 30% too narrow, by our tests."], "caution": "Some of these results are doubtful; see the notes after them.", "structure": {"cell": {"a": 10.277, "c": 6.118}, "sites": [["La", "6c", 0.1377, 0.3752, 0], ["Zn", "2a", 0, 0, 0.0635], ["Al", "2b", "1/3", "2/3", 0.4189], ["S", "2b", "1/3", "2/3", 0.7827], ["S", "6c", 0.0927, 0.2486, 0.5334], ["S", "6c", 0.1037, 0.5831, 0.2723]], "relaxed_in": "r²SCAN", "starting_structure": "a calculated one from the Materials Project"}, "values": {"trapping_energy_eV": 0.0}, "ground_state": {"method": "r²SCAN", "program": "our DFT code", "energy_above_hull_meV_per_atom": 7, "magnetic_order": "none"}, "notes_on_the_results": {"notes": ["The supercell has 48 atoms, and its images lie 10.3 Å apart. In that cell, at one mean-value k-point, away from Γ, VASP relaxed five starting distortions with PBEsol, and then with r²SCAN the two lowest that stayed localised and the likeliest that didn't. In r²SCAN, at that k-point, the undistorted cell's highest filled orbital is 88% on S and 9% on La, counting only what lies within spheres about the atoms.", "No self-trapped hole was found. Held on a pair of S that were 3.51 Å apart, it costs 0.05 eV more than a free hole at the valence-band top, and is on the verge of spreading out. So the trapping energy is given as 0, though that cost is within this method's error. A large polaron, wider than the cell, isn't ruled out.", "The remaining notes are on the crystal's structure and ground state.", "The crystal's relaxation moved far from the starting structure."]}, "run_times": {"this_property": ["Our DFT code, r²SCAN single point (24 atoms, 36 k-points): 20 s on 4 vCPUs (AMD EPYC).", "Our DFT code, r²SCAN DFPT Γ-point phonons, permittivity and Born charges with their ground state (24 atoms, 45 k-points, further k-points of its own for the field's response): 2.3 min on 16 vCPUs (AMD EPYC).", "pydefect, finite-size charge corrections, 8 runs: 3 to 4 s each on 4 vCPUs (AMD EPYC), summing to 27 s."]}}